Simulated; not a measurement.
{"series": "A molecule breaks one of a surface atom's bonds (the etchant: H₂O; the surface: Si(100)-(2×1), with one OH and one H on each dimer, and every OH on the same side of the row; the site: 1; the bond: to *Si (a back bond); the atom's end groups: (OH); the atom's bonds to the solid: 3)", "what_changes": "the proton's relay", "about": "These values are gathered from the members' own records, and the series may have further members that aren't given here. A pair of members is compared in the methods that have both. The methods disagree on it if two put it in opposite orders, each by more than any stated margin, and it's otherwise too close to tell if one is within that margin. Signs are counted likewise. A percentage is null where the mean size is within the margin. Agreement between methods doesn't show that they're right.", "quantities": [{"quantity": "the barrier from the lowest earlier minimum on the surface to the saddle, in eV", "methods_and_checks": ["Plane-wave PAW DFT on slabs in the DFT code, with no zero-point terms. A learned potential proposed the structures, r²SCAN+rVV10 converged them, and any other method is a single point on those. Where 17 saddles from the same search were set against experiments, mostly for small molecules on silicon and metals, r²SCAN+rVV10's energy from the gas was off by 0.38 eV on average (70% of their mean size), and too low in 16. Against seven measured activation energies of eliminations from silanes, halodisilanes and germanes in the gas, r²SCAN+rVV10 with zero-point terms was off by 0.18 eV on average (8%), and missed our mark on the changes between like reactions (0.28 eV off, or about 100% of their mean size). On those molecules ωB97M-V (7%) and CCSD(T) (5%) met our marks. The highest step of one atom's removal didn't predict the measured activation energies of eight whole etches of Si and SiO₂, and missed our mark. Three of those, all by halogens or their atoms, had a stage for which no path to a stable product was found, and the other five were off by 0.8 eV on average (about 80%). RPBE has no dispersion term, so can put a state that dispersion binds, as it does a large adsorbed molecule, far too high. The methods' agreement is therefore also counted without it. A value “on a cluster” is a hybrid's on the slab, corrected to the named method on a cluster that is cut from it, and so isn't independent of that hybrid's."], "members": [{"member": "H₂O", "note": "Its own record lists a doubt.", "r²SCAN+rVV10": 1.71, "CCSD(T) on a cluster": 1.93, "HSE06-D3(BJ)": 1.89, "rev-vdW-DF2": 1.7, "RPBE": 2.02, "ωB97M-V": 1.81}, {"member": "none", "r²SCAN+rVV10": 1.61, "CCSD(T) on a cluster": 1.77, "HSE06-D3(BJ)": 1.65, "rev-vdW-DF2": 1.59, "RPBE": 1.75, "ωB97M-V": 1.65}], "agreement": {"margin": 0.03, "all methods but CCSD(T) on a cluster and RPBE": {"on_each_member's_sign": {"agree": 2, "disagree": 0}, "on_each_pair's_order": {"agree": 1, "disagree": 0}}, "all methods": {"on_each_member's_sign": {"agree": 2, "disagree": 0}, "on_each_pair's_order": {"agree": 1, "disagree": 0}}, "HSE06-D3(BJ) against r²SCAN+rVV10": {"on_each_member's_sign": {"agree": 2, "disagree": 0}, "on_each_pair's_order": {"agree": 1, "disagree": 0}, "mean_difference": 0.11, "mean_absolute_difference_as_percent_of_the_mean_size": 6.6, "mean_absolute_difference_in_changes_between_members_as_percent_of_their_mean_size": 140.0}, "rev-vdW-DF2 against r²SCAN+rVV10": {"on_each_member's_sign": {"agree": 2, "disagree": 0}, "on_each_pair's_order": {"agree": 1, "disagree": 0}, "mean_difference": -0.015, "mean_absolute_difference_as_percent_of_the_mean_size": 0.9, "mean_absolute_difference_in_changes_between_members_as_percent_of_their_mean_size": 10.0}, "ωB97M-V against r²SCAN+rVV10": {"on_each_member's_sign": {"agree": 2, "disagree": 0}, "on_each_pair's_order": {"agree": 1, "disagree": 0}, "mean_difference": 0.07, "mean_absolute_difference_as_percent_of_the_mean_size": 4.2, "mean_absolute_difference_in_changes_between_members_as_percent_of_their_mean_size": 60.0}, "CCSD(T) on a cluster against r²SCAN+rVV10": {"on_each_member's_sign": {"agree": 2, "disagree": 0}, "on_each_pair's_order": {"agree": 1, "disagree": 0}, "mean_difference": 0.19, "mean_absolute_difference_as_percent_of_the_mean_size": 11.4, "mean_absolute_difference_in_changes_between_members_as_percent_of_their_mean_size": 60.0}, "RPBE against r²SCAN+rVV10": {"on_each_member's_sign": {"agree": 2, "disagree": 0}, "on_each_pair's_order": {"agree": 1, "disagree": 0}, "mean_difference": 0.225, "mean_absolute_difference_as_percent_of_the_mean_size": 13.6, "mean_absolute_difference_in_changes_between_members_as_percent_of_their_mean_size": 170.0}}}, {"quantity": "the largest rise on the whole way from the reactants to the products, any desorption included, in eV", "methods_and_checks": ["Plane-wave PAW DFT on slabs in the DFT code, with no zero-point terms. A learned potential proposed the structures, r²SCAN+rVV10 converged them, and any other method is a single point on those. Where 17 saddles from the same search were set against experiments, mostly for small molecules on silicon and metals, r²SCAN+rVV10's energy from the gas was off by 0.38 eV on average (70% of their mean size), and too low in 16. Against seven measured activation energies of eliminations from silanes, halodisilanes and germanes in the gas, r²SCAN+rVV10 with zero-point terms was off by 0.18 eV on average (8%), and missed our mark on the changes between like reactions (0.28 eV off, or about 100% of their mean size). On those molecules ωB97M-V (7%) and CCSD(T) (5%) met our marks. The highest step of one atom's removal didn't predict the measured activation energies of eight whole etches of Si and SiO₂, and missed our mark. Three of those, all by halogens or their atoms, had a stage for which no path to a stable product was found, and the other five were off by 0.8 eV on average (about 80%). RPBE has no dispersion term, so can put a state that dispersion binds, as it does a large adsorbed molecule, far too high. The methods' agreement is therefore also counted without it. A value “on a cluster” is a hybrid's on the slab, corrected to the named method on a cluster that is cut from it, and so isn't independent of that hybrid's."], "members": [{"member": "H₂O", "note": "Its own record lists a doubt.", "r²SCAN+rVV10": 1.71, "CCSD(T) on a cluster": 1.93, "HSE06-D3(BJ)": 1.89, "rev-vdW-DF2": 1.7, "RPBE": 2.02, "ωB97M-V": 1.81}, {"member": "none", "r²SCAN+rVV10": 1.61, "CCSD(T) on a cluster": 1.77, "HSE06-D3(BJ)": 1.65, "rev-vdW-DF2": 1.59, "RPBE": 1.75, "ωB97M-V": 1.65}], "agreement": {"margin": 0.03, "all methods but CCSD(T) on a cluster and RPBE": {"on_each_member's_sign": {"agree": 2, "disagree": 0}, "on_each_pair's_order": {"agree": 1, "disagree": 0}}, "all methods": {"on_each_member's_sign": {"agree": 2, "disagree": 0}, "on_each_pair's_order": {"agree": 1, "disagree": 0}}, "HSE06-D3(BJ) against r²SCAN+rVV10": {"on_each_member's_sign": {"agree": 2, "disagree": 0}, "on_each_pair's_order": {"agree": 1, "disagree": 0}, "mean_difference": 0.11, "mean_absolute_difference_as_percent_of_the_mean_size": 6.6, "mean_absolute_difference_in_changes_between_members_as_percent_of_their_mean_size": 140.0}, "rev-vdW-DF2 against r²SCAN+rVV10": {"on_each_member's_sign": {"agree": 2, "disagree": 0}, "on_each_pair's_order": {"agree": 1, "disagree": 0}, "mean_difference": -0.015, "mean_absolute_difference_as_percent_of_the_mean_size": 0.9, "mean_absolute_difference_in_changes_between_members_as_percent_of_their_mean_size": 10.0}, "ωB97M-V against r²SCAN+rVV10": {"on_each_member's_sign": {"agree": 2, "disagree": 0}, "on_each_pair's_order": {"agree": 1, "disagree": 0}, "mean_difference": 0.07, "mean_absolute_difference_as_percent_of_the_mean_size": 4.2, "mean_absolute_difference_in_changes_between_members_as_percent_of_their_mean_size": 60.0}, "CCSD(T) on a cluster against r²SCAN+rVV10": {"on_each_member's_sign": {"agree": 2, "disagree": 0}, "on_each_pair's_order": {"agree": 1, "disagree": 0}, "mean_difference": 0.19, "mean_absolute_difference_as_percent_of_the_mean_size": 11.4, "mean_absolute_difference_in_changes_between_members_as_percent_of_their_mean_size": 60.0}, "RPBE against r²SCAN+rVV10": {"on_each_member's_sign": {"agree": 2, "disagree": 0}, "on_each_pair's_order": {"agree": 1, "disagree": 0}, "mean_difference": 0.225, "mean_absolute_difference_as_percent_of_the_mean_size": 13.6, "mean_absolute_difference_in_changes_between_members_as_percent_of_their_mean_size": 170.0}}}, {"quantity": "the saddle's energy from the gas, in eV", "methods_and_checks": ["Plane-wave PAW DFT on slabs in the DFT code, with no zero-point terms. A learned potential proposed the structures, r²SCAN+rVV10 converged them, and any other method is a single point on those. Where 17 saddles from the same search were set against experiments, mostly for small molecules on silicon and metals, r²SCAN+rVV10's energy from the gas was off by 0.38 eV on average (70% of their mean size), and too low in 16. Against seven measured activation energies of eliminations from silanes, halodisilanes and germanes in the gas, r²SCAN+rVV10 with zero-point terms was off by 0.18 eV on average (8%), and missed our mark on the changes between like reactions (0.28 eV off, or about 100% of their mean size). On those molecules ωB97M-V (7%) and CCSD(T) (5%) met our marks. The highest step of one atom's removal didn't predict the measured activation energies of eight whole etches of Si and SiO₂, and missed our mark. Three of those, all by halogens or their atoms, had a stage for which no path to a stable product was found, and the other five were off by 0.8 eV on average (about 80%). RPBE has no dispersion term, so can put a state that dispersion binds, as it does a large adsorbed molecule, far too high. The methods' agreement is therefore also counted without it. A value “on a cluster” is a hybrid's on the slab, corrected to the named method on a cluster that is cut from it, and so isn't independent of that hybrid's."], "members": [{"member": "H₂O", "note": "Its own record lists a doubt.", "r²SCAN+rVV10": 0.35, "CCSD(T) on a cluster": 0.73, "HSE06-D3(BJ)": 0.59, "rev-vdW-DF2": 0.43, "RPBE": 1.48, "ωB97M-V": 0.6}, {"member": "none", "r²SCAN+rVV10": 0.91, "CCSD(T) on a cluster": 1.15, "HSE06-D3(BJ)": 0.99, "rev-vdW-DF2": 0.94, "RPBE": 1.47, "ωB97M-V": 1.01}], "agreement": {"margin": 0.03, "all methods but CCSD(T) on a cluster and RPBE": {"on_each_member's_sign": {"agree": 2, "disagree": 0}, "on_each_pair's_order": {"agree": 1, "disagree": 0}}, "all methods": {"on_each_member's_sign": {"agree": 2, "disagree": 0}, "on_each_pair's_order": {"agree": 0, "disagree": 0, "too_close_to_tell": 1}}, "HSE06-D3(BJ) against r²SCAN+rVV10": {"on_each_member's_sign": {"agree": 2, "disagree": 0}, "on_each_pair's_order": {"agree": 1, "disagree": 0}, "mean_difference": 0.16, "mean_absolute_difference_as_percent_of_the_mean_size": 25.4, "mean_absolute_difference_in_changes_between_members_as_percent_of_their_mean_size": 28.6}, "rev-vdW-DF2 against r²SCAN+rVV10": {"on_each_member's_sign": {"agree": 2, "disagree": 0}, "on_each_pair's_order": {"agree": 1, "disagree": 0}, "mean_difference": 0.055, "mean_absolute_difference_as_percent_of_the_mean_size": 8.7, "mean_absolute_difference_in_changes_between_members_as_percent_of_their_mean_size": 8.9}, "ωB97M-V against r²SCAN+rVV10": {"on_each_member's_sign": {"agree": 2, "disagree": 0}, "on_each_pair's_order": {"agree": 1, "disagree": 0}, "mean_difference": 0.175, "mean_absolute_difference_as_percent_of_the_mean_size": 27.8, "mean_absolute_difference_in_changes_between_members_as_percent_of_their_mean_size": 26.8}, "CCSD(T) on a cluster against r²SCAN+rVV10": {"on_each_member's_sign": {"agree": 2, "disagree": 0}, "on_each_pair's_order": {"agree": 1, "disagree": 0}, "mean_difference": 0.31, "mean_absolute_difference_as_percent_of_the_mean_size": 49.2, "mean_absolute_difference_in_changes_between_members_as_percent_of_their_mean_size": 25.0}, "RPBE against r²SCAN+rVV10": {"on_each_member's_sign": {"agree": 2, "disagree": 0}, "on_each_pair's_order": {"agree": 0, "disagree": 0, "too_close_to_tell": 1}, "mean_difference": 0.845, "mean_absolute_difference_as_percent_of_the_mean_size": 134.1, "mean_absolute_difference_in_changes_between_members_as_percent_of_their_mean_size": 101.8}}}, {"quantity": "the adsorption energy, in eV", "methods_and_checks": ["Plane-wave PAW DFT on slabs in the DFT code, with no zero-point terms. A learned potential proposed the structures, r²SCAN+rVV10 converged them, and any other method is a single point on those. Where 17 saddles from the same search were set against experiments, mostly for small molecules on silicon and metals, r²SCAN+rVV10's energy from the gas was off by 0.38 eV on average (70% of their mean size), and too low in 16. Against seven measured activation energies of eliminations from silanes, halodisilanes and germanes in the gas, r²SCAN+rVV10 with zero-point terms was off by 0.18 eV on average (8%), and missed our mark on the changes between like reactions (0.28 eV off, or about 100% of their mean size). On those molecules ωB97M-V (7%) and CCSD(T) (5%) met our marks. The highest step of one atom's removal didn't predict the measured activation energies of eight whole etches of Si and SiO₂, and missed our mark. Three of those, all by halogens or their atoms, had a stage for which no path to a stable product was found, and the other five were off by 0.8 eV on average (about 80%). RPBE has no dispersion term, so can put a state that dispersion binds, as it does a large adsorbed molecule, far too high. The methods' agreement is therefore also counted without it. A value “on a cluster” is a hybrid's on the slab, corrected to the named method on a cluster that is cut from it, and so isn't independent of that hybrid's."], "members": [{"member": "H₂O", "note": "Its own record lists a doubt.", "r²SCAN+rVV10": -1.36, "CCSD(T) on a cluster": -1.2, "HSE06-D3(BJ)": -1.29, "rev-vdW-DF2": -1.28, "ωB97M-V": -1.21}, {"member": "none", "r²SCAN+rVV10": -0.7, "CCSD(T) on a cluster": -0.62, "HSE06-D3(BJ)": -0.66, "rev-vdW-DF2": -0.65, "RPBE": -0.28, "ωB97M-V": -0.63}]}, {"quantity": "the reaction energy, in eV", "methods_and_checks": ["Plane-wave PAW DFT on slabs in the DFT code, with no zero-point terms. A learned potential proposed the structures, r²SCAN+rVV10 converged them, and any other method is a single point on those. Where 17 saddles from the same search were set against experiments, mostly for small molecules on silicon and metals, r²SCAN+rVV10's energy from the gas was off by 0.38 eV on average (70% of their mean size), and too low in 16. Against seven measured activation energies of eliminations from silanes, halodisilanes and germanes in the gas, r²SCAN+rVV10 with zero-point terms was off by 0.18 eV on average (8%), and missed our mark on the changes between like reactions (0.28 eV off, or about 100% of their mean size). On those molecules ωB97M-V (7%) and CCSD(T) (5%) met our marks. The highest step of one atom's removal didn't predict the measured activation energies of eight whole etches of Si and SiO₂, and missed our mark. Three of those, all by halogens or their atoms, had a stage for which no path to a stable product was found, and the other five were off by 0.8 eV on average (about 80%). RPBE has no dispersion term, so can put a state that dispersion binds, as it does a large adsorbed molecule, far too high. The methods' agreement is therefore also counted without it. A value “on a cluster” is a hybrid's on the slab, corrected to the named method on a cluster that is cut from it, and so isn't independent of that hybrid's. A relay comes back unchanged, so it can't change this energy. Any differences here only show which forms of the surface and the product each case's search found."], "members": [{"member": "H₂O", "note": "Its own record lists a doubt. It's to the lowest product found. The path's own is -0.45 eV in r²SCAN+rVV10.", "r²SCAN+rVV10": -0.61, "CCSD(T) on a cluster": -0.53, "HSE06-D3(BJ)": -0.4, "rev-vdW-DF2": -0.5, "RPBE": 0.08, "ωB97M-V": -0.63}, {"member": "none", "r²SCAN+rVV10": -0.61, "CCSD(T) on a cluster": -0.53, "HSE06-D3(BJ)": -0.4, "rev-vdW-DF2": -0.5, "RPBE": 0.08, "ωB97M-V": -0.63}], "agreement": {"margin": 0.03, "all methods but CCSD(T) on a cluster and RPBE": {"on_each_member's_sign": {"agree": 2, "disagree": 0}, "on_each_pair's_order": {"agree": 0, "disagree": 0, "too_close_to_tell": 1}}, "all methods": {"on_each_member's_sign": {"agree": 0, "disagree": 2}, "on_each_pair's_order": {"agree": 0, "disagree": 0, "too_close_to_tell": 1}}, "HSE06-D3(BJ) against r²SCAN+rVV10": {"on_each_member's_sign": {"agree": 2, "disagree": 0}, "on_each_pair's_order": {"agree": 0, "disagree": 0, "too_close_to_tell": 1}, "mean_difference": 0.21, "mean_absolute_difference_as_percent_of_the_mean_size": 34.4, "mean_absolute_difference_in_changes_between_members_as_percent_of_their_mean_size": null}, "rev-vdW-DF2 against r²SCAN+rVV10": {"on_each_member's_sign": {"agree": 2, "disagree": 0}, "on_each_pair's_order": {"agree": 0, "disagree": 0, "too_close_to_tell": 1}, "mean_difference": 0.11, "mean_absolute_difference_as_percent_of_the_mean_size": 18.0, "mean_absolute_difference_in_changes_between_members_as_percent_of_their_mean_size": null}, "ωB97M-V against r²SCAN+rVV10": {"on_each_member's_sign": {"agree": 2, "disagree": 0}, "on_each_pair's_order": {"agree": 0, "disagree": 0, "too_close_to_tell": 1}, "mean_difference": -0.02, "mean_absolute_difference_as_percent_of_the_mean_size": 3.3, "mean_absolute_difference_in_changes_between_members_as_percent_of_their_mean_size": null}, "CCSD(T) on a cluster against r²SCAN+rVV10": {"on_each_member's_sign": {"agree": 2, "disagree": 0}, "on_each_pair's_order": {"agree": 0, "disagree": 0, "too_close_to_tell": 1}, "mean_difference": 0.08, "mean_absolute_difference_as_percent_of_the_mean_size": 13.1, "mean_absolute_difference_in_changes_between_members_as_percent_of_their_mean_size": null}, "RPBE against r²SCAN+rVV10": {"on_each_member's_sign": {"agree": 0, "disagree": 2}, "on_each_pair's_order": {"agree": 0, "disagree": 0, "too_close_to_tell": 1}, "mean_difference": 0.69, "mean_absolute_difference_as_percent_of_the_mean_size": 113.1, "mean_absolute_difference_in_changes_between_members_as_percent_of_their_mean_size": null}}}]}